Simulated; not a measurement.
{"material": "amorphous Al₀.₅Zr₀.₅O₁.₀₇N₀.₄₆ on GaN", "family": "amorphous insulators on GaN and silicon carbide", "design": {"channel": "GaN", "host": "Zr", "guest": "Al", "share": 0.5, "nitrogen": 0.3}, "what": "one periodic stack of amorphous Al₀.₅Zr₀.₅O₁.₀₇N₀.₄₆ and GaN(0001), with two interfaces", "formula": "Al24Ga120Zr24H18N144O57", "method": "Quenched from the melt with the learned potential PET-MAD, and partly relaxed in r²SCAN with the channel's inner planes held. The barriers use this stack's line-up, HSE06 edges for the channel, and dielectric-dependent PBE0 edges for the vibrating glass. The channel is two mirrored halves, whose backs are capped with hydrogen and face each other across a gap.", "check_against_measurements": {"summary": "Barriers for holes were compared with 18 photoemission values from three groups, mostly of simple oxides on GaN. A change of insulator within one group's values was 0.63 eV off, against 1.03 eV for predicting no change, but among the metal oxides alone it was hardly better than predicting no change. Barriers for electrons failed the same check (1.6 eV off, no better than no change), and oxynitrides, the interface's own dipole and the other properties are unchecked.", "properties": {"barrier for holes": {"bar": "missed, with an error in a change of 0.63 eV, where 0.5 was allowed and predicting no change gives 1.03", "least_change_taken_as_resolved": "0.65 eV"}}, "failed": {"barrier for electrons": "an error in a change of 1.63 eV, against a bar of 0.50 and 1.60 for predicting no change"}}, "known_limit": "Against 12 measured cases on GaN and SiC, ten of this method's conduction edges were within about 0.8 eV, as often high as low. MgO's was about 3 eV too low, and that of an oxide of Al and Ti 1.5 eV too high. So a change in the barrier for electrons between insulators was no better than predicting none.", "caveats": ["By our own rule, a cell is partly crystallised if its cations' strongest Bragg peak is over half a perfect crystal's. Glassy ones have 0.15 to 0.4 of it, and some lie between.", "The hybrid's gaps of these glasses can miss those of real films by about 2 eV either way. Silica's is 9.9 eV against a measured 8.9 (Afanas'ev and Stesmans, 2000), and MgO's barriers on GaN are 2.3 eV for holes and 0.1 for electrons, against a measured 1.2 and 2.8 (Supardan and colleagues, 2019)."], "against_photoemission": "This very pair wasn't compared. In the check's Al₂O₃ on GaN, the insulator's conduction edge over the channel's valence edge is 0.13 eV above the median of 3 series of measurements (whose values span 0.8 eV), and the barrier for holes is within 0.1 eV of the median of 2 series of measurements (whose values span 0.8 eV). In the check's Al₀.₆₄Ti₀.₃₆O₁.₆₈ on GaN, the insulator's conduction edge over the channel's valence edge is 1.55 eV above one group's measured value, and the barrier for holes is 0.66 eV above one group's measured value. In the check's ZrO₂ on GaN, the insulator's conduction edge over the channel's valence edge is 0.32 eV below one group's measured value, and the barrier for holes is 0.75 eV above one group's measured value. Nitrogen moves the valence edge, and this design may miss by another amount.", "quench_ps": 13.8, "partly_crystallised": false, "strongest_bragg_peak_of_the_cations": 0.304, "barriers_ev": {"electrons": 0.905, "holes": 0.338}, "r2scan_gap_at_one_k_point_ev": 1.751, "largest_force_left_ev_angstrom": 0.12, "structure_from_learned_potential": {"lattice_angstrom": [[9.567, 5.524, 0.0], [-9.567, 5.524, 0.0], [0.0, 0.0, 46.806]], "sites_fractional": [["Ga", 0.0021, 0.495, 0.6022], ["Ga", 0.1604, 0.8256, 0.6016], ["Ga", 0.0011, 0.001, 0.5988], ["Ga", 0.1691, 0.3325, 0.5974], ["Ga", 0.3304, 0.6629, 0.5978], ["Ga", 0.3295, 0.1631, 0.5997], ["Ga", 0.5025, 0.497, 0.5987], ["Ga", 0.663, 0.8297, 0.6003], ["Ga", 0.498, 0.9986, 0.5969], ["Ga", 0.6656, 0.3311, 0.5981], ["Ga", 0.8311, 0.662, 0.6003], ["Ga", 0.8339, 0.1653, 0.5988], ["N", 0.1627, 0.6633, 0.5857], ["N", 0.3278, 0.9948, 0.5863], ["N", 0.1659, 0.1637, 0.5849], ["N", 0.3358, 0.4984, 0.5846], ["N", 0.4992, 0.8322, 0.5849], ["N", 0.497, 0.3264, 0.5853], ["N", 0.6689, 0.6672, 0.5858], ["N", 0.832, 0.9976, 0.5862], ["N", 0.6673, 0.1652, 0.5857], ["N", 0.8353, 0.4979, 0.5867], ["N", 0.9965, 0.8308, 0.587], ["N", 1.0, 0.3297, 0.5855], ["Ga", 0.1657, 0.6662, 0.5443], ["Ga", 0.3317, 0.999, 0.5442], ["Ga", 0.1667, 0.1662, 0.5435], ["Ga", 0.334, 0.5001, 0.5434], ["Ga", 0.5001, 0.8328, 0.5436], ["Ga", 0.4991, 0.3322, 0.5437], ["Ga", 0.6674, 0.6672, 0.5441], ["Ga", 0.833, 0.9995, 0.5442], ["Ga", 0.6671, 0.1667, 0.5436], ["Ga", 0.8347, 0.5004, 0.5445], ["Ga", 0.9996, 0.8327, 0.5445], ["Ga", 0.0001, 0.3336, 0.544], ["N", 0.0, 0.5, 0.5303], ["N", 0.1667, 0.8333, 0.5303], ["N", 0.0, 0.0, 0.5303], ["N", 0.1667, 0.3333, 0.5303], ["N", 0.3333, 0.6667, 0.5303], ["N", 0.3333, 0.1667, 0.5303], ["N", 0.5, 0.5, 0.5303], ["N", 0.6667, 0.8333, 0.5303], ["N", 0.5, 0.0, 0.5303], ["N", 0.6667, 0.3333, 0.5303], ["N", 0.8333, 0.6667, 0.5303], ["N", 0.8333, 0.1667, 0.5303], ["Ga", 0.0, 0.5, 0.4885], ["Ga", 0.1667, 0.8333, 0.4885], ["Ga", 0.0, 0.0, 0.4885], ["Ga", 0.1667, 0.3333, 0.4885], ["Ga", 0.3333, 0.6667, 0.4885], ["Ga", 0.3333, 0.1667, 0.4885], ["Ga", 0.5, 0.5, 0.4885], ["Ga", 0.6667, 0.8333, 0.4885], ["Ga", 0.5, 0.0, 0.4885], ["Ga", 0.6667, 0.3333, 0.4885], ["Ga", 0.8333, 0.6667, 0.4885], ["Ga", 0.8333, 0.1667, 0.4885], ["N", 0.1667, 0.6667, 0.4748], ["N", 0.3333, 1.0, 0.4748], ["N", 0.1667, 0.1667, 0.4748], ["N", 0.3333, 0.5, 0.4748], ["N", 0.5, 0.8333, 0.4748], ["N", 0.5, 0.3333, 0.4748], ["N", 0.6667, 0.6667, 0.4748], ["N", 0.8333, 1.0, 0.4748], ["N", 0.6667, 0.1667, 0.4748], ["N", 0.8333, 0.5, 0.4748], ["N", 0.0, 0.8333, 0.4748], ["N", 1.0, 0.3333, 0.4748], ["Ga", 0.1667, 0.6667, 0.433], ["Ga", 0.3333, 1.0, 0.433], ["Ga", 0.1667, 0.1667, 0.433], ["Ga", 0.3333, 0.5, 0.433], ["Ga", 0.5, 0.8333, 0.433], ["Ga", 0.5, 0.3333, 0.433], ["Ga", 0.6667, 0.6667, 0.433], ["Ga", 0.8333, 1.0, 0.433], ["Ga", 0.6667, 0.1667, 0.433], ["Ga", 0.8333, 0.5, 0.433], ["Ga", 0.0, 0.8333, 0.433], ["Ga", 1.0, 0.3333, 0.433], ["N", 0.0, 0.5, 0.4193], ["N", 0.1667, 0.8333, 0.4193], ["N", 0.0, 0.0, 0.4193], ["N", 0.1667, 0.3333, 0.4193], ["N", 0.3333, 0.6667, 0.4193], ["N", 0.3333, 0.1667, 0.4193], ["N", 0.5, 0.5, 0.4193], ["N", 0.6667, 0.8333, 0.4193], ["N", 0.5, 0.0, 0.4193], ["N", 0.6667, 0.3333, 0.4193], ["N", 0.8333, 0.6667, 0.4193], ["N", 0.8333, 0.1667, 0.4193], ["Ga", 0.0, 0.5, 0.3775], ["Ga", 0.1667, 0.8333, 0.3775], ["Ga", 0.0, 0.0, 0.3775], ["Ga", 0.1667, 0.3333, 0.3775], ["Ga", 0.3333, 0.6667, 0.3775], ["Ga", 0.3333, 0.1667, 0.3775], ["Ga", 0.5, 0.5, 0.3775], ["Ga", 0.6667, 0.8333, 0.3775], ["Ga", 0.5, 0.0, 0.3775], ["Ga", 0.6667, 0.3333, 0.3775], ["Ga", 0.8333, 0.6667, 0.3775], ["Ga", 0.8333, 0.1667, 0.3775], ["N", 0.1667, 0.6667, 0.3638], ["N", 0.3333, 1.0, 0.3638], ["N", 0.1667, 0.1667, 0.3638], ["N", 0.3333, 0.5, 0.3638], ["N", 0.5, 0.8333, 0.3638], ["N", 0.5, 0.3333, 0.3638], ["N", 0.6667, 0.6667, 0.3638], ["N", 0.8333, 1.0, 0.3638], ["N", 0.6667, 0.1667, 0.3638], ["N", 0.8333, 0.5, 0.3638], ["N", 0.0, 0.8333, 0.3638], ["N", 1.0, 0.3333, 0.3638], ["H", 0.3333, 1.0, 0.342], ["H", 0.1667, 0.1667, 0.342], ["H", 0.3333, 0.5, 0.342], ["H", 0.5, 0.8333, 0.342], ["H", 0.6667, 0.6667, 0.342], ["H", 0.6667, 0.1667, 0.342], ["H", 0.8333, 0.5, 0.342], ["H", 0.0, 0.8333, 0.342], ["H", 1.0, 0.3333, 0.342], ["Ga", 0.999, 0.5003, 0.0003], ["Ga", 0.1674, 0.8346, 0.0023], ["Ga", 0.9968, 0.0028, 0.0016], ["Ga", 0.164, 0.3349, 0.999], ["Ga", 0.3346, 0.671, 0.998], ["Ga", 0.3348, 0.1701, 0.9996], ["Ga", 0.4956, 0.4992, 0.0003], ["Ga", 0.6658, 0.8345, 0.0009], ["Ga", 0.4997, 0.0001, 0.0004], ["Ga", 0.672, 0.3406, 0.9983], ["Ga", 0.8357, 0.6712, 0.0012], ["Ga", 0.8354, 0.1706, 0.9987], ["N", 0.1669, 0.6669, 0.0136], ["N", 0.3357, 0.0048, 0.0139], ["N", 0.168, 0.1708, 0.0134], ["N", 0.3294, 0.5015, 0.013], ["N", 0.4984, 0.8338, 0.0143], ["N", 0.5025, 0.3351, 0.0125], ["N", 0.6632, 0.666, 0.0138], ["N", 0.8309, 0.0021, 0.0141], ["N", 0.6669, 0.1705, 0.0123], ["N", 0.8352, 0.5028, 0.0143], ["N", 0.0025, 0.8391, 0.0145], ["N", 0.0002, 0.3339, 0.014], ["Ga", 0.167, 0.666, 0.0553], ["Ga", 0.3343, 0.0012, 0.0557], ["Ga", 0.1673, 0.1679, 0.0553], ["Ga", 0.3324, 0.5003, 0.055], ["Ga", 0.4994, 0.8329, 0.0555], ["Ga", 0.501, 0.3336, 0.055], ["Ga", 0.666, 0.6665, 0.0555], ["Ga", 0.8327, 0.0005, 0.0556], ["Ga", 0.6671, 0.1676, 0.0547], ["Ga", 0.8336, 0.4999, 0.0555], ["Ga", 0.0002, 0.834, 0.056], ["Ga", 0.0002, 0.3331, 0.0554], ["N", 0.0, 0.5, 0.0692], ["N", 0.1667, 0.8333, 0.0692], ["N", 0.0, 0.0, 0.0692], ["N", 0.1667, 0.3333, 0.0692], ["N", 0.3333, 0.6667, 0.0692], ["N", 0.3333, 0.1667, 0.0692], ["N", 0.5, 0.5, 0.0692], ["N", 0.6667, 0.8333, 0.0692], ["N", 0.5, 0.0, 0.0692], ["N", 0.6667, 0.3333, 0.0692], ["N", 0.8333, 0.6667, 0.0692], ["N", 0.8333, 0.1667, 0.0692], ["Ga", 0.0, 0.5, 0.111], ["Ga", 0.1667, 0.8333, 0.111], ["Ga", 0.0, 0.0, 0.111], ["Ga", 0.1667, 0.3333, 0.111], ["Ga", 0.3333, 0.6667, 0.111], ["Ga", 0.3333, 0.1667, 0.111], ["Ga", 0.5, 0.5, 0.111], ["Ga", 0.6667, 0.8333, 0.111], ["Ga", 0.5, 0.0, 0.111], ["Ga", 0.6667, 0.3333, 0.111], ["Ga", 0.8333, 0.6667, 0.111], ["Ga", 0.8333, 0.1667, 0.111], ["N", 0.1667, 0.6667, 0.1247], ["N", 0.3333, 1.0, 0.1247], ["N", 0.1667, 0.1667, 0.1247], ["N", 0.3333, 0.5, 0.1247], ["N", 0.5, 0.8333, 0.1247], ["N", 0.5, 0.3333, 0.1247], ["N", 0.6667, 0.6667, 0.1247], ["N", 0.8333, 1.0, 0.1247], ["N", 0.6667, 0.1667, 0.1247], ["N", 0.8333, 0.5, 0.1247], ["N", 0.0, 0.8333, 0.1247], ["N", 1.0, 0.3333, 0.1247], ["Ga", 0.1667, 0.6667, 0.1665], ["Ga", 0.3333, 1.0, 0.1665], ["Ga", 0.1667, 0.1667, 0.1665], ["Ga", 0.3333, 0.5, 0.1665], ["Ga", 0.5, 0.8333, 0.1665], ["Ga", 0.5, 0.3333, 0.1665], ["Ga", 0.6667, 0.6667, 0.1665], ["Ga", 0.8333, 1.0, 0.1665], ["Ga", 0.6667, 0.1667, 0.1665], ["Ga", 0.8333, 0.5, 0.1665], ["Ga", 0.0, 0.8333, 0.1665], ["Ga", 1.0, 0.3333, 0.1665], ["N", 0.0, 0.5, 0.1801], ["N", 0.1667, 0.8333, 0.1801], ["N", 0.0, 0.0, 0.1801], ["N", 0.1667, 0.3333, 0.1801], ["N", 0.3333, 0.6667, 0.1801], ["N", 0.3333, 0.1667, 0.1801], ["N", 0.5, 0.5, 0.1801], ["N", 0.6667, 0.8333, 0.1801], ["N", 0.5, 0.0, 0.1801], ["N", 0.6667, 0.3333, 0.1801], ["N", 0.8333, 0.6667, 0.1801], ["N", 0.8333, 0.1667, 0.1801], ["Ga", 0.0, 0.5, 0.222], ["Ga", 0.1667, 0.8333, 0.222], ["Ga", 0.0, 0.0, 0.222], ["Ga", 0.1667, 0.3333, 0.222], ["Ga", 0.3333, 0.6667, 0.222], ["Ga", 0.3333, 0.1667, 0.222], ["Ga", 0.5, 0.5, 0.222], ["Ga", 0.6667, 0.8333, 0.222], ["Ga", 0.5, 0.0, 0.222], ["Ga", 0.6667, 0.3333, 0.222], ["Ga", 0.8333, 0.6667, 0.222], ["Ga", 0.8333, 0.1667, 0.222], ["N", 0.1667, 0.6667, 0.2356], ["N", 0.3333, 1.0, 0.2356], ["N", 0.1667, 0.1667, 0.2356], ["N", 0.3333, 0.5, 0.2356], ["N", 0.5, 0.8333, 0.2356], ["N", 0.5, 0.3333, 0.2356], ["N", 0.6667, 0.6667, 0.2356], ["N", 0.8333, 1.0, 0.2356], ["N", 0.6667, 0.1667, 0.2356], ["N", 0.8333, 0.5, 0.2356], ["N", 0.0, 0.8333, 0.2356], ["N", 1.0, 0.3333, 0.2356], ["H", 0.3333, 1.0, 0.2574], ["H", 0.1667, 0.1667, 0.2574], ["H", 0.3333, 0.5, 0.2574], ["H", 0.5, 0.8333, 0.2574], ["H", 0.6667, 0.6667, 0.2574], ["H", 0.6667, 0.1667, 0.2574], ["H", 0.8333, 0.5, 0.2574], ["H", 0.0, 0.8333, 0.2574], ["H", 1.0, 0.3333, 0.2574], ["N", 0.6849, 0.1947, 0.9113], ["O", 0.9399, 0.49, 0.75], ["Al", 0.4834, 0.8377, 0.6513], ["O", 0.2743, 0.4251, 0.8476], ["Al", 0.594, 0.5098, 0.8853], ["Al", 0.8431, 0.3526, 0.9384], ["N", 0.4801, 0.1521, 0.6895], ["O", 0.6495, 0.5906, 0.9193], ["N", 0.0506, 0.3299, 0.7927], ["O", 0.8316, 0.169, 0.6401], ["Al", 0.6415, 0.1006, 0.7671], ["Zr", 0.4858, 0.1511, 0.8943], ["N", 0.6321, 0.4546, 0.6942], ["Al", 0.7166, 0.4299, 0.8302], ["Zr", 0.6565, 0.1822, 0.6668], ["O", 0.4632, 0.4857, 0.9608], ["Al", 0.2338, 0.0295, 0.8303], ["Zr", 0.1648, 0.5178, 0.9335], ["O", 0.1638, 0.998, 0.6886], ["Al", 0.9948, 0.1638, 0.9398], ["Zr", 0.6698, 0.0218, 0.9377], ["Zr", 0.8244, 0.9813, 0.662], ["Zr", 0.3679, 0.5066, 0.6569], ["N", 0.1402, 0.1465, 0.9146], ["N", 0.3474, 0.9683, 0.912], ["Zr", 0.979, 0.1495, 0.7656], ["O", 0.0309, 0.4499, 0.839], ["N", 0.6564, 0.8552, 0.6406], ["O", 0.3961, 0.2347, 0.7356], ["Al", 0.8884, 0.2947, 0.8182], ["Al", 0.6645, 0.4813, 0.6542], ["O", 0.0043, 0.0243, 0.9617], ["O", 0.569, 0.2922, 0.8147], ["Zr", 0.5137, 0.6651, 0.9368], ["N", 0.5228, 0.4939, 0.6382], ["O", 0.1926, 0.8558, 0.9629], ["O", 0.2889, 0.6877, 0.7493], ["Al", 0.354, 0.5614, 0.8714], ["Zr", 0.9814, 0.9804, 0.8853], ["O", 0.1715, 0.6946, 0.9157], ["N", 0.2197, 0.5248, 0.6933], ["Al", 0.752, 0.5453, 0.9415], ["N", 0.3373, 0.6815, 0.9568], ["Al", 0.956, 0.3191, 0.6623], ["O", 0.6518, 0.8375, 0.9613], ["O", 0.0291, 0.7094, 0.6943], ["O", 0.2824, 0.9721, 0.7407], ["O", 0.5831, 0.8452, 0.9102], ["O", 0.7926, 0.0956, 0.7476], ["O", 0.7497, 0.1804, 0.7969], ["O", 0.868, 0.8259, 0.6866], ["O", 0.9218, 0.0122, 0.7951], ["O", 0.1498, 0.3277, 0.9569], ["O", 0.2943, 0.1343, 0.6395], ["Zr", 0.3081, 0.9817, 0.6647], ["Zr", 0.7682, 0.4063, 0.7207], ["Al", 0.465, 0.1017, 0.7277], ["O", 0.0303, 0.2183, 0.6798], ["Zr", 0.5624, 0.1185, 0.8258], ["O", 0.8433, 0.6854, 0.9632], ["Zr", 0.2788, 0.854, 0.7812], ["O", 0.1973, 0.8474, 0.8235], ["Al", 0.9347, 0.0236, 0.8316], ["O", 0.8256, 0.64, 0.6423], ["O", 0.9764, 0.3586, 0.9107], ["O", 0.7066, 0.0333, 0.6874], ["N", 0.3723, 0.8312, 0.6832], ["O", 0.4885, 0.6004, 0.6924], ["Al", 0.4478, 0.301, 0.6998], ["O", 0.6659, 0.3317, 0.6385], ["N", 0.3882, 0.0592, 0.8547], ["Zr", 0.2791, 0.8427, 0.8725], ["N", 0.8077, 0.9033, 0.8579], ["N", 0.3731, 0.737, 0.8625], ["O", 0.5291, 0.9832, 0.7345], ["N", 0.8436, 0.1775, 0.9581], ["Al", 0.1667, 0.1745, 0.657], ["O", 0.4923, 0.9777, 0.9603], ["Zr", 0.1192, 0.497, 0.7622], ["O", 0.7701, 0.3011, 0.8452], ["Zr", 0.4049, 0.7154, 0.7141], ["O", 0.0562, 0.7761, 0.7616], ["N", 0.3419, 0.6666, 0.638], ["O", 0.8645, 0.5235, 0.9176], ["Zr", 0.8296, 0.2174, 0.8814], ["N", 0.6246, 0.7948, 0.727], ["O", 0.0154, 0.8437, 0.9102], ["Al", 0.2597, 0.1127, 0.7576], ["O", 0.4958, 0.0012, 0.638], ["N", 0.1382, 0.8122, 0.6423], ["O", 0.6387, 0.041, 0.8608], ["O", 0.1255, 0.3318, 0.7394], ["O", 0.7023, 0.497, 0.8618], ["N", 0.3243, 0.5048, 0.9108], ["Zr", 0.6885, 0.6732, 0.7098], ["N", 0.4799, 0.9872, 0.7901], ["Al", 0.9006, 0.615, 0.769], ["Zr", 0.0677, 0.8692, 0.7232], ["Zr", 0.1504, 0.9942, 0.9405], ["O", 0.9526, 0.1964, 0.842], ["O", 0.1671, 0.6368, 0.7951], ["O", 0.794, 0.6163, 0.7398], ["Zr", 0.6048, 0.8405, 0.8679], ["O", 0.0073, 0.0269, 0.6398], ["O", 0.3179, 0.1724, 0.9593], ["O", 0.2002, 0.3271, 0.6364], ["O", 0.6356, 0.2371, 0.7444], ["Al", 0.6753, 0.9745, 0.7229], ["N", 0.8602, 0.5551, 0.806], ["O", 0.4673, 0.329, 0.9], ["Zr", 0.3186, 0.3237, 0.9293], ["O", 0.9979, 0.4767, 0.961], ["N", 0.8284, 0.3271, 0.6888], ["O", 0.7068, 0.3781, 0.9587], ["Al", 0.3225, 0.8404, 0.9425], ["O", 0.2934, 0.3029, 0.6864], ["O", 0.5363, 0.6209, 0.871], ["N", 0.0948, 0.0401, 0.8485], ["O", 0.2624, 0.069, 0.7928], ["O", 0.0581, 0.704, 0.8688], ["N", 0.0256, 0.4792, 0.6415], ["Al", 0.1649, 0.3439, 0.7033], ["Zr", 0.1653, 0.6403, 0.6659], ["Al", 0.0061, 0.6769, 0.9049], ["O", 0.087, 0.057, 0.7445], ["Al", 0.9733, 0.7665, 0.6629], ["O", 0.8704, 0.0778, 0.9079], ["Zr", 0.0423, 0.6311, 0.8281], ["Al", 0.1215, 0.3569, 0.831]]}, "structure_after_r2scan": {"lattice_angstrom": [[9.567, 5.524, 0.0], [-9.567, 5.524, 0.0], [0.0, 0.0, 46.806]], "sites_fractional": [["Ga", 0.0031, 0.494, 0.6024], ["Ga", 0.1614, 0.8254, 0.6019], ["Ga", 0.002, 0.0007, 0.599], ["Ga", 0.1702, 0.3309, 0.5979], ["Ga", 0.3315, 0.6621, 0.5983], ["Ga", 0.3307, 0.1627, 0.5998], ["Ga", 0.5036, 0.4967, 0.5988], ["Ga", 0.6639, 0.8295, 0.6005], ["Ga", 0.4987, 0.9983, 0.5972], ["Ga", 0.6664, 0.3307, 0.5982], ["Ga", 0.8323, 0.6618, 0.6005], ["Ga", 0.8352, 0.1654, 0.5991], ["N", 0.1638, 0.6627, 0.5858], ["N", 0.3289, 0.9946, 0.5864], ["N", 0.1669, 0.1628, 0.5849], ["N", 0.3361, 0.4973, 0.5848], ["N", 0.5, 0.832, 0.585], ["N", 0.498, 0.326, 0.5853], ["N", 0.6702, 0.6671, 0.5858], ["N", 0.8331, 0.9977, 0.5864], ["N", 0.6683, 0.1649, 0.5858], ["N", 0.836, 0.4977, 0.5867], ["N", 0.9974, 0.8306, 0.5871], ["N", 0.0014, 0.3289, 0.5857], ["Ga", 0.1658, 0.6662, 0.5445], ["Ga", 0.3318, 0.9989, 0.5444], ["Ga", 0.1669, 0.1663, 0.5436], ["Ga", 0.3339, 0.4999, 0.5436], ["Ga", 0.5001, 0.8328, 0.5437], ["Ga", 0.4992, 0.3321, 0.5438], ["Ga", 0.6677, 0.6673, 0.5442], ["Ga", 0.8331, 0.9996, 0.5443], ["Ga", 0.6672, 0.1667, 0.5437], ["Ga", 0.8348, 0.5004, 0.5446], ["Ga", 0.9997, 0.8327, 0.5446], ["Ga", 0.0004, 0.3335, 0.5441], ["N", 0.0, 0.5, 0.5303], ["N", 0.1667, 0.8333, 0.5303], ["N", 0.0, 0.0, 0.5303], ["N", 0.1667, 0.3333, 0.5303], ["N", 0.3333, 0.6667, 0.5303], ["N", 0.3333, 0.1667, 0.5303], ["N", 0.5, 0.5, 0.5303], ["N", 0.6667, 0.8333, 0.5303], ["N", 0.5, 0.0, 0.5303], ["N", 0.6667, 0.3333, 0.5303], ["N", 0.8333, 0.6667, 0.5303], ["N", 0.8333, 0.1667, 0.5303], ["Ga", 0.0, 0.5, 0.4885], ["Ga", 0.1667, 0.8333, 0.4885], ["Ga", 0.0, 0.0, 0.4885], ["Ga", 0.1667, 0.3333, 0.4885], ["Ga", 0.3333, 0.6667, 0.4885], ["Ga", 0.3333, 0.1667, 0.4885], ["Ga", 0.5, 0.5, 0.4885], ["Ga", 0.6667, 0.8333, 0.4885], ["Ga", 0.5, 0.0, 0.4885], ["Ga", 0.6667, 0.3333, 0.4885], ["Ga", 0.8333, 0.6667, 0.4885], ["Ga", 0.8333, 0.1667, 0.4885], ["N", 0.1667, 0.6667, 0.4748], ["N", 0.3333, 1.0, 0.4748], ["N", 0.1667, 0.1667, 0.4748], ["N", 0.3333, 0.5, 0.4748], ["N", 0.5, 0.8333, 0.4748], ["N", 0.5, 0.3333, 0.4748], ["N", 0.6667, 0.6667, 0.4748], ["N", 0.8333, 1.0, 0.4748], ["N", 0.6667, 0.1667, 0.4748], ["N", 0.8333, 0.5, 0.4748], ["N", 0.0, 0.8333, 0.4748], ["N", 1.0, 0.3333, 0.4748], ["Ga", 0.1667, 0.6667, 0.433], ["Ga", 0.3333, 1.0, 0.433], ["Ga", 0.1667, 0.1667, 0.433], ["Ga", 0.3333, 0.5, 0.433], ["Ga", 0.5, 0.8333, 0.433], ["Ga", 0.5, 0.3333, 0.433], ["Ga", 0.6667, 0.6667, 0.433], ["Ga", 0.8333, 1.0, 0.433], ["Ga", 0.6667, 0.1667, 0.433], ["Ga", 0.8333, 0.5, 0.433], ["Ga", 0.0, 0.8333, 0.433], ["Ga", 1.0, 0.3333, 0.433], ["N", 0.0, 0.5, 0.4193], ["N", 0.1667, 0.8333, 0.4193], ["N", 0.0, 0.0, 0.4193], ["N", 0.1667, 0.3333, 0.4193], ["N", 0.3333, 0.6667, 0.4193], ["N", 0.3333, 0.1667, 0.4193], ["N", 0.5, 0.5, 0.4193], ["N", 0.6667, 0.8333, 0.4193], ["N", 0.5, 0.0, 0.4193], ["N", 0.6667, 0.3333, 0.4193], ["N", 0.8333, 0.6667, 0.4193], ["N", 0.8333, 0.1667, 0.4193], ["Ga", 0.0, 0.5, 0.3775], ["Ga", 0.1667, 0.8333, 0.3775], ["Ga", 0.0, 0.0, 0.3775], ["Ga", 0.1667, 0.3333, 0.3775], ["Ga", 0.3333, 0.6667, 0.3775], ["Ga", 0.3333, 0.1667, 0.3775], ["Ga", 0.5, 0.5, 0.3775], ["Ga", 0.6667, 0.8333, 0.3775], ["Ga", 0.5, 0.0, 0.3775], ["Ga", 0.6667, 0.3333, 0.3775], ["Ga", 0.8333, 0.6667, 0.3775], ["Ga", 0.8333, 0.1667, 0.3775], ["N", 0.1667, 0.6667, 0.3638], ["N", 0.3333, 1.0, 0.3638], ["N", 0.1667, 0.1667, 0.3638], ["N", 0.3333, 0.5, 0.3638], ["N", 0.5, 0.8333, 0.3638], ["N", 0.5, 0.3333, 0.3638], ["N", 0.6667, 0.6667, 0.3638], ["N", 0.8333, 1.0, 0.3638], ["N", 0.6667, 0.1667, 0.3638], ["N", 0.8333, 0.5, 0.3638], ["N", 0.0, 0.8333, 0.3638], ["N", 1.0, 0.3333, 0.3638], ["H", 0.3333, 1.0, 0.342], ["H", 0.1667, 0.1667, 0.342], ["H", 0.3333, 0.5, 0.342], ["H", 0.5, 0.8333, 0.342], ["H", 0.6667, 0.6667, 0.342], ["H", 0.6667, 0.1667, 0.342], ["H", 0.8333, 0.5, 0.342], ["H", 0.0, 0.8333, 0.342], ["H", 1.0, 0.3333, 0.342], ["Ga", 0.9991, 0.5007, 0.0001], ["Ga", 0.1671, 0.8354, 0.0024], ["Ga", 0.9973, 0.0032, 0.0014], ["Ga", 0.1642, 0.3356, 0.9989], ["Ga", 0.3346, 0.6722, 0.9979], ["Ga", 0.3348, 0.1711, 0.9996], ["Ga", 0.4958, 0.5008, 0.0004], ["Ga", 0.6657, 0.8353, 0.0009], ["Ga", 0.4998, 0.0013, 0.0004], ["Ga", 0.672, 0.3414, 0.9982], ["Ga", 0.8347, 0.6714, 0.0012], ["Ga", 0.8357, 0.1712, 0.9985], ["N", 0.1666, 0.6677, 0.0135], ["N", 0.3358, 0.0058, 0.0139], ["N", 0.1682, 0.1717, 0.0134], ["N", 0.3292, 0.5024, 0.013], ["N", 0.4985, 0.8352, 0.0143], ["N", 0.5027, 0.3364, 0.0125], ["N", 0.6631, 0.6671, 0.014], ["N", 0.8316, 0.0027, 0.014], ["N", 0.6672, 0.1715, 0.0123], ["N", 0.8354, 0.5034, 0.0142], ["N", 0.002, 0.8392, 0.0144], ["N", 0.0005, 0.3346, 0.0139], ["Ga", 0.1669, 0.666, 0.0552], ["Ga", 0.3344, 0.0014, 0.0556], ["Ga", 0.1672, 0.168, 0.0552], ["Ga", 0.3321, 0.5004, 0.0549], ["Ga", 0.4993, 0.833, 0.0555], ["Ga", 0.501, 0.3337, 0.0549], ["Ga", 0.6659, 0.6667, 0.0555], ["Ga", 0.8328, 0.0006, 0.0555], ["Ga", 0.6671, 0.1677, 0.0546], ["Ga", 0.8337, 0.5, 0.0554], ["Ga", 0.0001, 0.8341, 0.0559], ["Ga", 0.0002, 0.3332, 0.0553], ["N", 0.0, 0.5, 0.0692], ["N", 0.1667, 0.8333, 0.0692], ["N", 0.0, 0.0, 0.0692], ["N", 0.1667, 0.3333, 0.0692], ["N", 0.3333, 0.6667, 0.0692], ["N", 0.3333, 0.1667, 0.0692], ["N", 0.5, 0.5, 0.0692], ["N", 0.6667, 0.8333, 0.0692], ["N", 0.5, 0.0, 0.0692], ["N", 0.6667, 0.3333, 0.0692], ["N", 0.8333, 0.6667, 0.0692], ["N", 0.8333, 0.1667, 0.0692], ["Ga", 0.0, 0.5, 0.111], ["Ga", 0.1667, 0.8333, 0.111], ["Ga", 0.0, 0.0, 0.111], ["Ga", 0.1667, 0.3333, 0.111], ["Ga", 0.3333, 0.6667, 0.111], ["Ga", 0.3333, 0.1667, 0.111], ["Ga", 0.5, 0.5, 0.111], ["Ga", 0.6667, 0.8333, 0.111], ["Ga", 0.5, 0.0, 0.111], ["Ga", 0.6667, 0.3333, 0.111], ["Ga", 0.8333, 0.6667, 0.111], ["Ga", 0.8333, 0.1667, 0.111], ["N", 0.1667, 0.6667, 0.1247], ["N", 0.3333, 1.0, 0.1247], ["N", 0.1667, 0.1667, 0.1247], ["N", 0.3333, 0.5, 0.1247], ["N", 0.5, 0.8333, 0.1247], ["N", 0.5, 0.3333, 0.1247], ["N", 0.6667, 0.6667, 0.1247], ["N", 0.8333, 1.0, 0.1247], ["N", 0.6667, 0.1667, 0.1247], ["N", 0.8333, 0.5, 0.1247], ["N", 0.0, 0.8333, 0.1247], ["N", 1.0, 0.3333, 0.1247], ["Ga", 0.1667, 0.6667, 0.1665], ["Ga", 0.3333, 1.0, 0.1665], ["Ga", 0.1667, 0.1667, 0.1665], ["Ga", 0.3333, 0.5, 0.1665], ["Ga", 0.5, 0.8333, 0.1665], ["Ga", 0.5, 0.3333, 0.1665], ["Ga", 0.6667, 0.6667, 0.1665], ["Ga", 0.8333, 1.0, 0.1665], ["Ga", 0.6667, 0.1667, 0.1665], ["Ga", 0.8333, 0.5, 0.1665], ["Ga", 0.0, 0.8333, 0.1665], ["Ga", 1.0, 0.3333, 0.1665], ["N", 0.0, 0.5, 0.1801], ["N", 0.1667, 0.8333, 0.1801], ["N", 0.0, 0.0, 0.1801], ["N", 0.1667, 0.3333, 0.1801], ["N", 0.3333, 0.6667, 0.1801], ["N", 0.3333, 0.1667, 0.1801], ["N", 0.5, 0.5, 0.1801], ["N", 0.6667, 0.8333, 0.1801], ["N", 0.5, 0.0, 0.1801], ["N", 0.6667, 0.3333, 0.1801], ["N", 0.8333, 0.6667, 0.1801], ["N", 0.8333, 0.1667, 0.1801], ["Ga", 0.0, 0.5, 0.222], ["Ga", 0.1667, 0.8333, 0.222], ["Ga", 0.0, 0.0, 0.222], ["Ga", 0.1667, 0.3333, 0.222], ["Ga", 0.3333, 0.6667, 0.222], ["Ga", 0.3333, 0.1667, 0.222], ["Ga", 0.5, 0.5, 0.222], ["Ga", 0.6667, 0.8333, 0.222], ["Ga", 0.5, 0.0, 0.222], ["Ga", 0.6667, 0.3333, 0.222], ["Ga", 0.8333, 0.6667, 0.222], ["Ga", 0.8333, 0.1667, 0.222], ["N", 0.1667, 0.6667, 0.2356], ["N", 0.3333, 1.0, 0.2356], ["N", 0.1667, 0.1667, 0.2356], ["N", 0.3333, 0.5, 0.2356], ["N", 0.5, 0.8333, 0.2356], ["N", 0.5, 0.3333, 0.2356], ["N", 0.6667, 0.6667, 0.2356], ["N", 0.8333, 1.0, 0.2356], ["N", 0.6667, 0.1667, 0.2356], ["N", 0.8333, 0.5, 0.2356], ["N", 0.0, 0.8333, 0.2356], ["N", 1.0, 0.3333, 0.2356], ["H", 0.3333, 1.0, 0.2574], ["H", 0.1667, 0.1667, 0.2574], ["H", 0.3333, 0.5, 0.2574], ["H", 0.5, 0.8333, 0.2574], ["H", 0.6667, 0.6667, 0.2574], ["H", 0.6667, 0.1667, 0.2574], ["H", 0.8333, 0.5, 0.2574], ["H", 0.0, 0.8333, 0.2574], ["H", 1.0, 0.3333, 0.2574], ["N", 0.6857, 0.1956, 0.9109], ["O", 0.9399, 0.4892, 0.7498], ["Al", 0.4844, 0.8369, 0.6516], ["O", 0.273, 0.4239, 0.8484], ["Al", 0.5906, 0.5082, 0.8849], ["Al", 0.843, 0.3546, 0.9378], ["N", 0.4828, 0.1518, 0.6896], ["O", 0.6466, 0.5891, 0.9188], ["N", 0.0522, 0.331, 0.7927], ["O", 0.8339, 0.1691, 0.6402], ["Al", 0.6429, 0.097, 0.7671], ["Zr", 0.4853, 0.1528, 0.894], ["N", 0.6339, 0.4533, 0.694], ["Al", 0.714, 0.4279, 0.8298], ["Zr", 0.659, 0.182, 0.6669], ["O", 0.465, 0.4905, 0.961], ["Al", 0.235, 0.0295, 0.8302], ["Zr", 0.1641, 0.52, 0.9331], ["O", 0.1645, 0.0036, 0.6876], ["Al", 0.9965, 0.1618, 0.9401], ["Zr", 0.6707, 0.0235, 0.9375], ["Zr", 0.8257, 0.9796, 0.6624], ["Zr", 0.3689, 0.5037, 0.6571], ["N", 0.1419, 0.1482, 0.9147], ["N", 0.3446, 0.9724, 0.9125], ["Zr", 0.9806, 0.1496, 0.7654], ["O", 0.0306, 0.45, 0.839], ["N", 0.6577, 0.8547, 0.6408], ["O", 0.3998, 0.2346, 0.7358], ["Al", 0.889, 0.295, 0.8178], ["Al", 0.6667, 0.4817, 0.6542], ["O", 0.0073, 0.0238, 0.9617], ["O", 0.5666, 0.2895, 0.8145], ["Zr", 0.5135, 0.6674, 0.9365], ["N", 0.5245, 0.4944, 0.6382], ["O", 0.1919, 0.8572, 0.9631], ["O", 0.291, 0.687, 0.7494], ["Al", 0.353, 0.5626, 0.8715], ["Zr", 0.9835, 0.9828, 0.8849], ["O", 0.1714, 0.6979, 0.9156], ["N", 0.2171, 0.5231, 0.6935], ["Al", 0.7483, 0.5442, 0.9412], ["N", 0.3363, 0.6838, 0.9568], ["Al", 0.958, 0.318, 0.6627], ["O", 0.65, 0.8385, 0.9615], ["O", 0.0339, 0.7137, 0.6944], ["O", 0.284, 0.9722, 0.7404], ["O", 0.5869, 0.8477, 0.91], ["O", 0.7929, 0.0917, 0.7476], ["O", 0.7506, 0.178, 0.7968], ["O", 0.8694, 0.8254, 0.6868], ["O", 0.9254, 0.0138, 0.795], ["O", 0.1506, 0.3288, 0.9569], ["O", 0.2983, 0.1347, 0.6395], ["Zr", 0.3103, 0.9817, 0.665], ["Zr", 0.768, 0.404, 0.7209], ["Al", 0.468, 0.1011, 0.728], ["O", 0.0318, 0.2167, 0.6802], ["Zr", 0.5646, 0.1188, 0.8259], ["O", 0.8364, 0.6832, 0.9633], ["Zr", 0.2799, 0.8549, 0.7815], ["O", 0.1975, 0.8471, 0.8238], ["Al", 0.9359, 0.0238, 0.8314], ["O", 0.8282, 0.6411, 0.6423], ["O", 0.9765, 0.3634, 0.91], ["O", 0.7086, 0.0328, 0.6873], ["N", 0.3735, 0.8311, 0.6834], ["O", 0.4862, 0.5952, 0.6929], ["Al", 0.4499, 0.3003, 0.7], ["O", 0.6669, 0.3315, 0.6385], ["N", 0.3891, 0.0587, 0.8548], ["Zr", 0.2757, 0.842, 0.8727], ["N", 0.8088, 0.9063, 0.858], ["N", 0.371, 0.7378, 0.8632], ["O", 0.5306, 0.9816, 0.7345], ["N", 0.8452, 0.1774, 0.958], ["Al", 0.1686, 0.1699, 0.6578], ["O", 0.4936, 0.9807, 0.9603], ["Zr", 0.1197, 0.4972, 0.762], ["O", 0.7698, 0.3009, 0.8445], ["Zr", 0.4053, 0.7144, 0.7143], ["O", 0.0542, 0.7757, 0.7611], ["N", 0.3442, 0.6649, 0.6384], ["O", 0.8636, 0.5254, 0.9178], ["Zr", 0.832, 0.2186, 0.8811], ["N", 0.6256, 0.7937, 0.7263], ["O", 0.0162, 0.8452, 0.91], ["Al", 0.2626, 0.1135, 0.7576], ["O", 0.4958, 0.9998, 0.6381], ["N", 0.1402, 0.8122, 0.6425], ["O", 0.6398, 0.0415, 0.8606], ["O", 0.1284, 0.3317, 0.7398], ["O", 0.698, 0.4928, 0.8616], ["N", 0.326, 0.5083, 0.9111], ["Zr", 0.6888, 0.6698, 0.7098], ["N", 0.481, 0.9855, 0.7903], ["Al", 0.8999, 0.6137, 0.7687], ["Zr", 0.0722, 0.8732, 0.7232], ["Zr", 0.1561, 0.997, 0.9397], ["O", 0.9528, 0.1965, 0.8418], ["O", 0.1637, 0.6369, 0.7947], ["O", 0.7896, 0.6111, 0.7399], ["Zr", 0.6067, 0.8413, 0.8675], ["O", 0.008, 0.0246, 0.6399], ["O", 0.3197, 0.1754, 0.9594], ["O", 0.2017, 0.3232, 0.6368], ["O", 0.6378, 0.2349, 0.7447], ["Al", 0.6763, 0.9731, 0.7227], ["N", 0.8592, 0.5528, 0.8057], ["O", 0.4653, 0.3294, 0.8998], ["Zr", 0.3192, 0.3262, 0.9295], ["O", 0.9977, 0.4771, 0.961], ["N", 0.8297, 0.3256, 0.6891], ["O", 0.7062, 0.3781, 0.9586], ["Al", 0.3224, 0.8428, 0.9427], ["O", 0.295, 0.3023, 0.6868], ["O", 0.5352, 0.6212, 0.8706], ["N", 0.0957, 0.0399, 0.8484], ["O", 0.2625, 0.0648, 0.7926], ["O", 0.0555, 0.7017, 0.8687], ["N", 0.0266, 0.4773, 0.6415], ["Al", 0.1659, 0.3426, 0.7036], ["Zr", 0.165, 0.6385, 0.6656], ["Al", 0.0049, 0.678, 0.9048], ["O", 0.0903, 0.0576, 0.7444], ["Al", 0.9755, 0.7679, 0.6631], ["O", 0.8738, 0.0818, 0.908], ["Zr", 0.0404, 0.6301, 0.828], ["Al", 0.1213, 0.3569, 0.8311]]}, "definitions": "The barrier for holes is the channel's valence edge less the insulator's, and that for electrons is the insulator's conduction edge less the channel's. By our own rule, the glass's valence edge passes over one filled level for every 20 anions, which in oxides usually puts it 0.2 to 0.7 eV under the highest, and with nitrogen can put it further. Its conduction edge passes over up to as many empty levels that are spread over fewer than ten atoms.", "run_times": ["r²SCAN and HSE06 on the channel's crystal (4 atoms): 11 s on 16 vCPUs (Intel Xeon).", "melt, quench and vibrations of the glass with PET-MAD, 6 runs (111 atoms): 904 to 1,406 s each on 4 vCPUs (Intel Xeon).", "r²SCAN relaxation of the glass in the DFT code, 6 runs (111 atoms): 122 to 848 s each on 16 vCPUs (AMD EPYC, Intel Xeon).", "levels of the glass in the DFT code, once with HSE06 and twice with dielectric-dependent PBE0, 6 runs (111 atoms): 263 to 396 s each on 16 vCPUs (AMD EPYC, Intel Xeon).", "melt and quench of the insulator on the channel with PET-MAD, 10 runs (297 atoms): 745 to 3,485 s each on 16 vCPUs (AMD EPYC, Intel Xeon).", "r²SCAN relaxation of the stack in the DFT code, 10 runs (387 atoms): 355 to 824 s each on 16 vCPUs (AMD EPYC, Intel Xeon)."]}